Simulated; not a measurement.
{"fragment": "Ti(CH3)Cl3", "formula": "TiCH3Cl3", "covered_by": "Cl*, 14 in the cell, or 10.0 a nm²", "face": "Al₃Ti(110)", "about": "Part of a network of reactions for the thermal atomic layer deposition of Al3Ti on itself. The slab was cut from the crystal at rev-vdW-DF2's lattice (a = 3.833, c = 8.610 Å), and is 8.1 Å thick, with its lowest 57% of atoms held and Al outermost. In rev-vdW-DF2 it had the lowest surface energy of 23 endings of 9 low-index faces that aren't polar, each in its smallest cell, at chemical potentials midway between those of the film's equilibria with its two neighbouring solids. In rev-vdW-DF2's tests of this slab with Cl, CO and an adatom, a finer k-mesh than the energies' moved an energy of adsorption by up to 0.03 eV (1.9%), a wider cell (where the site was the same) by 0.007 eV (0.5%), and more held layers by 0.07 eV (4.5%), where the percentages are of those energies' mean size.", "method": "Plane-wave PAW DFT in our DFT code. rev-vdW-DF2 made the structures and vibrations, from starts that learned potentials proposed, and r²SCAN+rVV10, optB88-vdW and RPBE are single points on those structures. optB88-vdW is close kin to rev-vdW-DF2, so their agreement shows little. RPBE has no dispersion, so it binds large fragments too weakly, to the slab and to each other. A star marks what is adsorbed. Energies are electronic, with no zero-point energy unless they say so. PET-MAD ran with D3 dispersion. The slab is Al66Ti18, with its lowest 48 atoms held, in a cell of 1.40 nm² by 30 Å, with a dipole correction. Its k-mesh is 2×2 shifted for structures and 3×3 shifted for energies, which are extrapolated from a Gaussian smearing of 0.2 eV. Each energy had a search for lower electronic states. rev-vdW-DF2's also tested for a magnet, and the other methods have spin only where it found one. In a bond or a structure the slab's atoms are marked (s) and the layer's (l), and z is from the slab's highest atom under the layer alone. Atoms count as bonded within 1.22 times the sum of their covalent radii plus 0.1 Å, and hollows of different stacking aren't told apart. Wavenumbers are with the slab held still, so by the reduced mass the stretch of a bond to one of its atoms is too low, by up to about half where that atom is much the lighter. The layer is held still too, so the stretch of a heavy atom's bond to one of its light atoms can be several times too low. The layer's copies are spectators, and whatever the equation names is added to them. Every structure has that same count, which stay whole on the slab but are arranged anew, and its energy is taken against the layer alone, as its own search arranged it, which needn't be the lowest way. What is added can squeeze the spectators into the rest of a small cell, which can cost more than on a wide face at this coverage. Only a metal atom that is added, bare or in a complex, may bond to spectators, and not if one of its ligands is their like. Any other bond to one counts as another species, and so as another step. Whether such a layer would form, or last at a process's temperature, isn't tested here.", "the_layer_alone_in_rev-vdW-DF2": {"copies_by_their_bonds": {"Cl to 2 Al": 10, "Cl to 2 Al and 1 Ti": 4}, "it_rebuilds_the_face": "It moves atoms of the slab by up to about 1.5 Å."}, "known_errors": ["Against 9 binding energies of H, O and small molecules on Ru, Rh and Ir, derived from measurements, the mean absolute error was 0.33 eV (29% of the mean size) in rev-vdW-DF2, 0.49 (43%) in r²SCAN+rVV10, 0.33 (29%) in optB88-vdW and 0.29 (25%) in RPBE. In rev-vdW-DF2, all of them were too strong. RPBE's error is mostly that of NH₃ and two alkanes, which it binds too weakly or not at all. In rev-vdW-DF2, 7 differences between them of over 0.2 eV (0.61 on average) were 25% off, and 100% had the right sign. So rev-vdW-DF2 missed our pass mark (0.2 eV and 25%, with differences under 50% off and 85% right in sign). Trends between faces are barely tested. No measured case had a halogen, a precursor or a large ligand, or was on Mo or a compound.", "In all 26 whole reactions that were checked against tabulated enthalpies (of metal halides, carbonyls and RuO₄), all four methods put the way from the gaseous precursor to the film too far uphill, by a mean 1.6 to 1.9 eV a molecule (47% to 57% of the mean size). Their spread doesn't show this error, and how it's shared among the steps is unknown.", "That check is of clean faces. Among spectators only two values were checked, water's binding among O on Ru and CO's barrier to burning among O on Rh (with 0.44 of a layer, against the measured 0.5), and the mean absolute error was 0.18 eV (20% of the mean size) in rev-vdW-DF2, 0.33 (37%) in r²SCAN+rVV10, 0.18 (21%) in optB88-vdW and 0.27 (30%) in RPBE. These are too few for a pass.", "A lower arrangement may exist. A fragment that is no step's reactant has seldom had such a start.", "Of 161 random states and tops on covered faces, a search twice as long from another seed found one lower by over 0.1 eV for 29 (18%), by 1.12 eV at most, and only a higher one for 25. It found one for 1 of the 2 that had none.", "In 14 random cases with no spin in the narrower cells, VASP's r²SCAN+rVV10 gave the saddles' heights over their two ends within 0.008 eV of this program's on average (1.0% of their mean size), and 0.04 eV at worst."], "search": "The learned potential PET-MAD relaxed 112 starts, and then 64 changes to the lowest. The starts brought the free molecule down onto the layer or into a hole in it, or took its poses from the clean face, so a lower form may lie behind a barrier. One more had DFT's state on the clean face, held while the spectators settled. Some were set aside, as one of the slab's atoms left its site (23 starts); it bonded to a spectator (2 starts). Another learned potential relaxed the lowest again. DFT relaxed 5 of the proposed structures.", "reaction": "Ti(CH3)Cl3(g) → Ti(CH3)Cl3*", "its_energy_eV": {"covered": {"rev-vdW-DF2": -0.41, "r²SCAN+rVV10": -0.44, "optB88-vdW": -0.59, "RPBE": 0.27, "range": "0.86 eV, 201% of their mean size (0.18 eV without RPBE)", "signs": "differ, but only by RPBE's"}, "clean": {"rev-vdW-DF2": -2.25, "r²SCAN+rVV10": -2.34, "optB88-vdW": -2.25, "RPBE": -0.92}}, "rise_from_the_clean_face_eV": {"rev-vdW-DF2": 1.83, "r²SCAN+rVV10": 1.89, "optB88-vdW": 1.66, "RPBE": 1.19, "range": "0.70 eV, 43% of their mean size (0.23 eV without RPBE)", "signs": "agree"}, "in_rev-vdW-DF2": {"bonded": "it lies clear of the slab", "bonded_on_the_clean_face": "Ti to 4 Al and 1 Ti; C to 1 Al; Cl to 1 Al (×3)", "bonds_to_the_slab_Å": "none, and the nearest contact is 4.69 Å", "own_bonds_Å": {"Ti1–C2": 2.04, "C2–H3": 1.1, "C2–H4": 1.1, "C2–H5": 1.1, "Ti1–Cl6": 2.2, "Ti1–Cl7": 2.2, "Ti1–Cl8": 2.2}, "bader_charge_e": 0.0, "bader_charges_e": {"Ti1": 1.88, "C2": -0.41, "H3": 0.03, "H4": 0.03, "H5": 0.03, "Cl6": -0.52, "Cl7": -0.52, "Cl8": -0.52}, "work_function_eV": {"the_layer_alone": 5.12, "with_it": 4.92}, "wavenumbers_cm-1": "16i 14 28 35 51 52 106 107 122 153 153 177 367 447 448 530 531 537 1098 1354 1355 2925 3026 3027", "to_the_nearest_spectators_Å": ["Ti1–Cl(l) 3.36", "Cl8–Cl(l) 3.75", "Cl8–Cl(l) 3.76"], "structure_Å": "Ti1 0.00 0.00 4.27; C2 0.02 -0.28 6.29; H3 0.03 0.70 6.78; H4 -0.88 -0.85 6.57; H5 0.93 -0.85 6.55; Cl6 1.85 1.14 3.91; Cl7 -1.86 1.14 3.95; Cl8 -0.01 -2.06 3.49; Cl(l) -0.05 0.59 0.96; Cl(l) -2.75 -1.26 1.05; Cl(l) 2.69 -1.22 1.01"}, "notes": ["Ti(CH3)Cl3* is bound differently on the clean face (Ti to 4 Al and 1 Ti; C to 1 Al; Cl to 1 Al (×3)), so the two faces' values are of unlike states."], "doubts": ["Some of these results are doubtful; see the notes after them."], "notes_on_the_results": {"doubts": ["Ti(CH3)Cl3*, with the layer, moves an atom of the slab by about 1.53 Å, so it doesn't simply lie on the face as that was cut.", "In rev-vdW-DF2 1 of 5 starts of Ti(CH3)Cl3* didn't stay as they were. The lowest of those moved an atom of the surface by 2.6 Å, 1.81 eV above the given state."]}, "run_times": ["a search for a fragment's layers with the learned potential PET-MAD (108 atoms): 3,457 s on 16 vCPUs (AMD EPYC).", "anneals by molecular dynamics, and relaxations with a learned potential, and not DFT (98 atoms): 117 s on one shared H100.", "relaxations with a learned potential, and not DFT, 2 runs (98 to 106 atoms): 2 s each on one shared H100.", "rev-vdW-DF2 relaxation of a slab in our DFT code, 7 runs (98 to 106 atoms): 88 to 529 s each on 16 vCPUs (AMD EPYC, Intel Xeon).", "rev-vdW-DF2 single point on a slab in our DFT code, with a search for lower electronic states, 4 runs (98 to 106 atoms): 26 to 436 s each on 16 vCPUs (AMD EPYC, Intel Xeon).", "a search for a fragment's poses with the learned potential PET-MAD (92 atoms): 869 s on 16 vCPUs (Intel Xeon).", "a search for a fragment's poses among spectators with the learned potential PET-MAD (106 atoms): 1,021 s on 16 vCPUs (Intel Xeon).", "a search for spectators' places around a held fragment with the learned potential PET-MAD (106 atoms): 472 s on 16 vCPUs (Intel Xeon).", "r²SCAN+rVV10 single point on a slab in our DFT code, with a search for lower electronic states, 2 runs (98 to 106 atoms): 276 to 353 s each on 16 vCPUs (Intel Xeon).", "optB88-vdW single point on a slab in our DFT code, with a search for lower electronic states, 2 runs (98 to 106 atoms): 50 to 107 s each on 16 vCPUs (AMD EPYC, Intel Xeon).", "RPBE single point on a slab in our DFT code, with a search for lower electronic states, 2 runs (98 to 106 atoms): 60 to 80 s each on 16 vCPUs (AMD EPYC, Intel Xeon).", "rev-vdW-DF2 force constants of an adsorbate by finite differences in our DFT code, 2 runs (106 atoms): 565 to 925 s each on 16 vCPUs (Intel Xeon)."]}